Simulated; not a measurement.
{"property": "core-level binding energies and their shifts (XPS)", "surface": "Mo(110), with half a layer of O in threefold hollows (2×1)", "species": "MoCl5 (molybdenum pentachloride), adsorbed whole. 2 of its Cl are each bonded to 2 Mo of the surface.", "series": ["Core levels after adsorption of compounds of Mo on Mo(110), with half a layer of O in threefold hollows (2×1), changing the ligands", "Core levels after adsorption of the compounds MCl5 on Mo(110), with half a layer of O in threefold hollows (2×1), changing the central atom M", "Core levels after adsorption of MoCl5 on metals with adsorbed O, changing the metal, with its usual cover of O", "Core levels after adsorption of MoCl5 on the metals, nitrides and oxides that meet in selective deposition, changing the surface"], "slab": "The slab was cut from the bulk crystal, with 4 atomic layers. The lowest 2 are held at the bulk's places. Here its cell has 65 Mo, 8 O and 5 Cl in all, on 1.12 nm², which makes 0.89 of the added species per nm². The pattern of O is borrowed from W(110).", "definition": "A binding energy is the energy that takes one electron out of that atom's core shell, with the other electrons relaxed and the nuclei held, as in the main line of an X-ray photoelectron spectrum (XPS). It counts from the Fermi level. For a shift from a gas, the clean face's work function is added. A shift is this line less the other, so that a positive one is a higher binding energy. Its initial-state part is the change in the depth of the shell's Kohn–Sham level without a hole, and its final-state part is the rest, which is negative where the hole is better screened. Satellites, multiplets and vibrations are left out.", "method": "Plane-wave PAW DFT in VASP 6.6.1, in r²SCAN, RPBE and PBEsol, all on that one structure, with a cutoff of 450 eV, real-space projectors, Gaussian smearing of 0.15 eV, a Γ-centred 3×3 mesh, and the Coulomb kernel cut off across the vacuum. The PAW files are Mo_sv, O and Cl_GW. Each energy is the difference of two self-consistent total energies, with and without the hole (ΔSCF). The hole is spherical and has no spin, and the rest of the core is frozen. The runs are spin-polarised, with a free moment. The electron goes to the Fermi level. Our own classical correction, for a charge and its mirror image with the calculated dipole, takes out the repulsion of the hole's periodic images. Charges are Bader's, from critic2, and count the hole's own. They're only a rough guide to a shift, since a hole makes its atom's basin swell, and the border between two atoms of one element moves easily. So a species' gain of Bader electrons overstates what the hole draws from the slab, most of all where its atom is bonded to the surface. A bond here is a distance within about 0.4 Å of the sum of two covalent radii.", "scale": "The calculation gives only differences, so each functional is made to match one measured line of each element, which no shift depends on: Mo 3d5/2 at 227.9 eV from the Fermi level in molybdenum (as given by the X-Ray Data Booklet); Cl 2p3/2 at 207.39 eV in HCl gas (as given by Beach, 1985).", "known_errors": "Our lab check was on faces of metals, clean and with atoms or small molecules. r²SCAN missed 19 measured shifts of the substrate's own top atoms by 0.07 eV on average, or 20% of their mean size (RPBE by 0.06 eV and PBEsol by 0.06 eV), and by 0.1 at most, and had the right sign in 15 of the 15 of 0.2 eV or more. It missed 34 binding energies by 0.20 eV on average, or 0.05% (RPBE by 0.26 eV and PBEsol by 0.27 eV), and by 0.7 at most. In a change of those from one species or surface to another it missed by 0.29 eV, or 23% of the changes' mean size. That met our own marks. It had no case like this one, with such a species on this sort of substrate, so these values' errors may be larger. A transition metal's own line in a compound is less sure: r²SCAN missed 6 measured shifts of Ti, Cr, Fe and Co between gases by 0.45 eV on average, or 18% (HSE06 by 0.30 eV). On the molecules by which we chose the PAW files, r²SCAN's shifts differed on average from those of all-electron PySCF, whose whole core relaxes, by 0.17 eV for Mo (3%; 4 molecules; 0.04 eV in the final-state part alone) and 0.09 eV for Cl (3%; 7 molecules; 0.03 eV in the final-state part alone). In tests on Al, Cu or Ru, a line moved by 0.02 eV on average and 0.07 at most with the holes twice as far apart, at the same coverage (6 holes, in PBEsol); by 0.01 eV on average and 0.02 at most with a finer k-mesh (6 holes, in PBEsol); by 0.04 eV on average and 0.14 at most with a cutoff of 600 eV and exact projectors (6 holes, in r²SCAN). At the top of a tall species the holes' distance moved one by 0.11 eV. No thicker slab of a metal was tested. No shift of a surface species from a free molecule was checked against measurements, and such a one also has the error of the face's vacuum level. The lines are for this coverage, and include the field of the species in the other cells. In three PBEsol tests outside metals, a quarter of the coverage moved a line by 0.14 to 0.37 eV, or 14 to 27% of the species' change to the vacuum level. A line also depends on its structure: bonds 0.02 Å shorter moved one molecule's Hf 4f by 0.22 eV.", "doubts_on_the_structure": ["It counts as whole, but has 1 Mo–Cl bond stretched by over 18%, and so has gone part of the way to a reaction."], "substrate": {"about": "Its own lines are of a hole in a supercell of 64 atoms of the bulk crystal, at the slab's calculated lattice. The scales' crystals have lattices of their own, so even a pure metal's line can differ a little from the one that sets its scale.", "binding_energy_eV": {"Mo 3d5/2": {"r²SCAN": 227.9, "RPBE": 227.9, "PBEsol": 227.9}}, "clean_face's_work_function_eV": {"r²SCAN": 5.09, "RPBE": 4.9, "PBEsol": 5.16}, "work_function_with_the_species_in_r²SCAN_eV": 5.5}, "lines": [{"line": "Mo 3d5/2", "atom": "Mo1", "which_is": "Mo in MoCl5, bonded to 5 Cl", "atoms_like_it_with_itself": 1, "bond_lengths_ang": {"Cl": [2.23, 2.24, 2.26, 2.35, 2.66]}, "height_over_the_clean_face's_outermost_heavy_atom_ang": 3.0, "doubt": "The atom has a moment, so its measured line is split by the hole's spin, and this is only about the mean of those parts.", "binding_energy_eV": {"r²SCAN": 228.98, "RPBE": 228.97, "PBEsol": 228.96}, "shifts": [{"from": "the substrate's own line", "eV": {"r²SCAN": 1.08, "RPBE": 1.07, "PBEsol": 1.07}, "initial-state_part_in_r²SCAN_eV": 1.44, "final-state_part_in_r²SCAN_eV": -0.36}, {"from": "free Mo(CO)6's Mo bonded to 6 C", "eV": {"r²SCAN": -0.77, "RPBE": -0.84, "PBEsol": -0.68}, "initial-state_part_in_r²SCAN_eV": 2.5, "final-state_part_in_r²SCAN_eV": -3.27}], "in_r²SCAN": {"bader_charge_without_and_with_the_hole_e": [1.79, 1.46], "species'_gain_of_bader_electrons_with_the_hole": 1.14, "moment_without_and_with_the_hole_muB": [1.62, 2.43], "correction_for_the_hole's_images_already_included_eV": -0.01}}, {"line": "Cl 2p3/2", "atom": "Cl2", "which_is": "Cl in MoCl5, bonded to Mo, and to 2 Mo of the surface", "atoms_like_it_with_itself": 2, "bond_lengths_ang": {"Mo": [2.66], "surface Mo": [2.53, 2.6]}, "height_over_the_clean_face's_outermost_heavy_atom_ang": 1.0, "binding_energy_eV": {"r²SCAN": 199.01, "RPBE": 199.03, "PBEsol": 199.1}, "shifts": [{"from": "free HCl's Cl bonded to H", "eV": {"r²SCAN": -3.28, "RPBE": -3.46, "PBEsol": -3.13}, "initial-state_part_in_r²SCAN_eV": 0.93, "final-state_part_in_r²SCAN_eV": -4.21}], "in_r²SCAN": {"bader_charge_without_and_with_the_hole_e": [-0.59, -0.06], "species'_gain_of_bader_electrons_with_the_hole": 0.6, "range_of_the_like_atoms'_initial-state_shifts_from_this_one_eV": [0.0, 0.23], "correction_for_the_hole's_images_already_included_eV": 0.0}}, {"line": "Cl 2p3/2", "atom": "Cl3", "which_is": "Cl in MoCl5, bonded to Mo", "atoms_like_it_with_itself": 1, "bond_lengths_ang": {"Mo": [2.26]}, "height_over_the_clean_face's_outermost_heavy_atom_ang": 4.6, "doubt": "The hole draws much of an electron from the slab, although it lies over 4 Å above the surface. That state may be weak in a spectrum, whose main line would then lie higher.", "binding_energy_eV": {"r²SCAN": 197.98, "RPBE": 198.0, "PBEsol": 198.01}, "shifts": [{"from": "free HCl's Cl bonded to H", "eV": {"r²SCAN": -4.31, "RPBE": -4.49, "PBEsol": -4.22}, "initial-state_part_in_r²SCAN_eV": -0.34, "final-state_part_in_r²SCAN_eV": -3.97}], "in_r²SCAN": {"bader_charge_without_and_with_the_hole_e": [-0.46, 0.03], "species'_gain_of_bader_electrons_with_the_hole": 0.88, "correction_for_the_hole's_images_already_included_eV": -0.07}}, {"line": "Cl 2p3/2", "atom": "Cl4", "which_is": "Cl in MoCl5, bonded to Mo", "atoms_like_it_with_itself": 2, "bond_lengths_ang": {"Mo": [2.23]}, "height_over_the_clean_face's_outermost_heavy_atom_ang": 3.3, "binding_energy_eV": {"r²SCAN": 198.15, "RPBE": 198.34, "PBEsol": 198.39}, "shifts": [{"from": "free HCl's Cl bonded to H", "eV": {"r²SCAN": -4.14, "RPBE": -4.15, "PBEsol": -3.84}, "initial-state_part_in_r²SCAN_eV": 0.2, "final-state_part_in_r²SCAN_eV": -4.34}], "in_r²SCAN": {"bader_charge_without_and_with_the_hole_e": [-0.42, 0.06], "species'_gain_of_bader_electrons_with_the_hole": 0.88, "correction_for_the_hole's_images_already_included_eV": -0.01}}, {"line": "Mo 3d5/2", "atom": "Mo5", "which_is": "surface Mo bonded to O and 10 Mo, and to Cl of the species", "atoms_like_it_with_itself": 2, "bond_lengths_ang": {"O": [2.07], "Mo": "2.62 to 3.22", "species Cl": [2.65]}, "height_over_the_clean_face's_outermost_heavy_atom_ang": -1.1, "binding_energy_eV": {"r²SCAN": 228.15, "RPBE": 228.1, "PBEsol": 228.1}, "shifts": [{"from": "the substrate's own line", "eV": {"r²SCAN": 0.25, "RPBE": 0.2, "PBEsol": 0.21}, "initial-state_part_in_r²SCAN_eV": 0.4, "final-state_part_in_r²SCAN_eV": -0.15}], "in_r²SCAN": {"bader_charge_without_and_with_the_hole_e": [0.48, 0.04], "correction_for_the_hole's_images_already_included_eV": 0.0}}, {"line": "Mo 3d5/2", "atom": "Mo6", "which_is": "surface Mo bonded to 2 O and 10 Mo, and to Cl of the species", "atoms_like_it_with_itself": 2, "bond_lengths_ang": {"O": [2.03, 2.06], "Mo": "2.62 to 3.18", "species Cl": [2.89]}, "height_over_the_clean_face's_outermost_heavy_atom_ang": -1.1, "binding_energy_eV": {"r²SCAN": 228.34, "RPBE": 228.28, "PBEsol": 228.28}, "shifts": [{"from": "the substrate's own line", "eV": {"r²SCAN": 0.45, "RPBE": 0.39, "PBEsol": 0.39}, "initial-state_part_in_r²SCAN_eV": 0.52, "final-state_part_in_r²SCAN_eV": -0.07}], "in_r²SCAN": {"bader_charge_without_and_with_the_hole_e": [0.68, 0.22], "correction_for_the_hole's_images_already_included_eV": 0.0}}], "agreement_of_the_functionals": {"shifts_whose_sign_they_agree_on": 7, "shifts_whose_sign_they_disagree_on": 0, "their_mean_span": "0.17 eV, or 8% of the shifts' mean size"}, "clean_face's_top_atoms'_binding_energies_in_r²SCAN_eV": ["Mo bonded to 2 O and 10 Mo, 1.1 Å deep: 228.29", "Mo bonded to O and 10 Mo, 1.2 Å deep: 228.05", "Mo bonded to 14 Mo, 3.4 Å deep: 228.01"], "structure": {"about": "In Å, with z along the outward normal. The atoms with lines are numbered, and the rest of the species and the slab's nearest atoms follow.", "cell_ang": [[10.891, 0.0, 0.0], [-3.63, 10.268, 0.0], [0.0, 0.0, 23.0]], "atoms": ["Mo1 0.00 0.00 0.00", "Cl2 -0.84 1.58 -1.97", "Cl3 0.70 -1.44 1.60", "Cl4 1.56 1.57 0.28", "Mo5 1.25 -1.50 -4.08", "Mo6 -1.36 -1.60 -4.08", "Cl -2.02 0.45 0.84", "Cl 0.20 -1.67 -1.65", "O -2.81 -0.70 -2.98", "O -1.91 -3.27 -3.00", "O 2.76 -0.63 -2.96", "Mo 0.39 1.05 -4.12", "Mo -2.26 0.98 -4.07", "Mo -2.28 -2.85 -6.32", "Mo 2.26 -0.27 -6.30", "Mo 2.16 -4.08 -4.16", "Mo -0.45 -4.18 -4.11", "Mo -0.47 -0.28 -6.33", "Mo 0.44 -2.84 -6.35", "Mo -4.20 -1.48 -4.19", "Mo 4.10 -1.61 -4.11", "O 1.88 1.92 -2.99", "Mo -0.57 3.66 -4.15", "O 3.56 -3.23 -2.98", "O -3.73 1.93 -3.00", "Mo -3.30 -4.07 -4.18", "Mo 3.22 0.96 -4.13", "Mo -3.18 -0.30 -6.33", "Mo 3.16 -2.84 -6.30", "O 0.87 4.48 -2.99"]}, "run_times": ["the ground state of a slab in VASP, in PBEsol and then RPBE and then r²SCAN (78 atoms): 12,870 s on 16 vCPUs (Intel Xeon).", "a core hole of a slab in VASP, in PBEsol and then RPBE and then r²SCAN, 6 runs (78 atoms): 5,673 to 14,831 s each on 16 vCPUs (AMD EPYC)."]}